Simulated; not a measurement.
{"material": "amorphous Ge₃₈S₃₃Se₂₉", "family": "selector and phase-change alloys", "design": {"base": "Ge", "second": "Se", "second_percent": 29, "third": "S", "third_percent": 33, "fourth": null, "fourth_percent": 0}, "nominal_atomic_percent": {"Ge": 38.0, "S": 33.0, "Se": 29.0}, "method": "A learned potential (a NEP) cooled 6 melts of about 100 atoms (starting temperature 1200 K) at 0.7 K/ps, under 0.3 GPa, and another, PET-MAD, annealed them. r²SCAN+rVV10 then relaxed each glass's atoms and volume at 0 K. The melts were cooled under a load, which was chosen to bring six trial glasses near their measured densities. So fast a quench leaves more disorder than a real glass has, and the composition may really crystallise or unmix. VASP then calculated the cells in r²SCAN+rVV10 at one k-point, without spin. A cell counts as relaxed if no force is over 0.15 eV/Å. A learned potential proposes how the ions follow a strain or a field, and directions in which it slides are pinned. That can leave one cell's modulus a fifth too high. The moduli are Voigt's averages, an upper bound. Neighbours are counted within 0.4 Å of the sum of their covalent radii but not across four-membered rings, and their means are over the atoms. The mean bond length averages each kind of bond's median. The formation energy is from the elements' crystals and molecules, whose runs had their own cutoff and k-meshes, with no correction. The electrons' responses are plain r²SCAN's. The spectrum is of independent electrons on a finer mesh, with the empty bands raised by HSE06's shift. Tauc's line is fitted where α is 100,000 to 400,000 per cm. The index is at 1550 nm, from that spectrum alone. The index leaves out the defects' absorption, below the Tauc gap or under 0.25 eV in r²SCAN. A nearly gapless cell's index can be a fifth from the others'.", "check_against_measurements": {"summary": "Against measurements on chalcogenide films and glasses, this method's mean error, and its root-mean-square error in a change, were: density 3% low and 4% (32 cases, and 1 with no value); Young's modulus 14% low and 20% (32 cases); index 7% high and 11% (18 cases); dielectric constant κ 4% high and 24% (8 cases, and 2 with no value); Tauc gap 22% low and 29% (27 cases). Over amorphous materials of all sorts, they were 1% high and 2% for 50 bond lengths, and 1% high and 13% for 53 coordination numbers. Between like materials the Tauc gap did no better than predicting no change. There were too few cases to judge dielectric constant κ. No formation energy or thermal conductivity was compared.", "properties": {"density": {"bar": "met", "least_change_taken_as_resolved": "10%"}, "Young's modulus": {"bar": "missed, with an error in a change of 20%, against a bar of 13% and 44% for predicting no change", "least_change_taken_as_resolved": "22%"}, "refractive index": {"bar": "missed, with an error in a change of 11%, against a bar of 3.5% and 22% for predicting no change", "least_change_taken_as_resolved": "13%"}, "mean bond length": {"bar": "missed, with an error in a change of 2.7% among films, against a bar of 2% and 22% for predicting no change", "least_change_taken_as_resolved": "4%"}, "mean coordination number": {"bar": "missed, with an error in a change of 13% (15% among films), against a bar of 10% and 69% for predicting no change", "least_change_taken_as_resolved": "17%"}}, "failed": {"Tauc gap, between like materials": "an error in a change of 29%, against a bar of 9% and 24% for predicting no change"}}, "remarks": ["Tauc's line is fitted to the cells' mean r²SCAN spectrum of independent electrons, raised by that much, where α is 100,000 to 400,000 cm⁻¹."], "density_g_per_cm3": {"mean": 3.696, "standard_error": 0.025, "cells": 6}, "youngs_modulus_gpa": {"mean": 21.628, "standard_error": 0.652, "cells": 6}, "refractive_index": {"mean": 2.471, "standard_error": 0.019, "cells": 4}, "static_dielectric_constant": {"mean": 9.334, "standard_error": 0.139, "cells": 4}, "tauc_gap_ev": {"mean": 1.738, "standard_error": 0.059, "cells": 4}, "mean_coordination": {"mean": 2.733, "standard_error": 0.008, "cells": 6}, "mean_bond_length_angstrom": {"mean": 2.319, "standard_error": 0.002, "cells": 6}, "formation_energy_ev_per_atom": {"mean": -0.224, "standard_error": 0.003, "cells": 6}, "reuss_lower_bound_on_youngs_modulus_gpa": 19.447, "neighbours": {"Ge": {"Ge": {"number": 0.132, "median_distance_angstrom": 2.492}, "S": {"number": 1.864, "median_distance_angstrom": 2.25}, "Se": {"number": 1.667, "median_distance_angstrom": 2.389}}, "S": {"Ge": {"number": 2.146, "median_distance_angstrom": 2.25}}, "Se": {"Ge": {"number": 2.184, "median_distance_angstrom": 2.389}}}, "spectrum": {"note": "Near and below the gap it includes the defect states that so fast a quench leaves.", "photon_energy_ev": [0.7, 1.2, 1.7, 2.2, 2.7, 3.2, 3.7, 4.2, 4.7], "epsilon_2": [0.008, 0.132, 0.416, 0.873, 2.103, 3.736, 4.771, 5.637, 6.464]}, "notes_on_the_results": {"remarks": ["HSE06's highest filled and lowest empty levels at Γ, which may be a defect's, lie 1.31, 1.89, 1.77, 0.73 eV apart in the cells. It puts the six levels on each side of the gap 0.53 eV further apart, on average, than r²SCAN does.", "The cells' own indices are 2.490, 2.507, 2.467, 2.419, and those cells' mean density is 3.682 g/cm³."]}, "run_times": ["melt and quench on a learned NEP in LAMMPS, and an anneal on PET-MAD-S 1.6, 6 runs (100 atoms): 954 to 1,520 s each on 4 vCPUs (AMD EPYC).", "r²SCAN+rVV10 relaxation in VASP, 6 runs (100 atoms): 445 to 4,127 s each on 16 vCPUs (AMD EPYC, Intel Xeon).", "r²SCAN response to a field in VASP, 4 runs (100 atoms): 1,150 to 3,476 s each on 16 vCPUs (AMD EPYC, Intel Xeon).", "r²SCAN+rVV10 force constants in VASP, 4 runs (100 atoms): 576 to 893 s each on 16 vCPUs (AMD EPYC).", "r²SCAN+rVV10 elastic constants in VASP, 6 runs (100 atoms): 685 to 1,287 s each on 16 vCPUs (AMD EPYC, Intel Xeon).", "HSE06 levels in VASP, 4 runs (100 atoms): 119 to 398 s each on 16 vCPUs (AMD EPYC).", "r²SCAN optical spectrum in VASP, 4 runs (100 atoms): 612 to 1,298 s each on 16 vCPUs (AMD EPYC, Intel Xeon)."]}